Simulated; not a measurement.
{"material": "BiGaO₃/PbHf₀.₅Ge₀.₅O₃ on PbHf₀.₅Ge₀.₅O₃(001)", "family": "junctions of perovskite oxides", "design": {"substrate": "PbHf0.5Ge0.5O3", "face": "001", "first": "BiGaO3", "second": "PbHf0.5Ge0.5O3"}, "junction": "BiGaO₃/PbHf₀.₅Ge₀.₅O₃ on PbHf₀.₅Ge₀.₅O₃(001)", "structure": "perovskite", "substrate": "PbHf₀.₅Ge₀.₅O₃", "face": "(001)", "method": {"program": "dft", "version": "0.2.0 for most permittivities and relaxations of superlattices", "settings": "PAW at 520 eV. Each layer is relaxed in r²SCAN as a strained bulk crystal. Its band edges are those of a dielectric-dependent hybrid, which is PBE0 with its share of exact exchange set once to the inverse of the layer's electronic permittivity in r²SCAN. r²SCAN adds the shifts from a finer k-mesh and from spin–orbit coupling. The potentials at the atoms of an r²SCAN superlattice line up the two layers, whose middles are held while the interfaces relax, and the barriers are the mean of its two interfaces'."}, "check_against_measurements": {"summary": "The barrier for holes was compared with five measured junctions (Schafranek et al., 2011; Treske et al., 2015; Baniecki et al., 2017; Kim et al., 2019; Hoffmann et al., 2026), which are too few for a verdict. Two of the five are photoemission values that their authors think 0.3 and 0.4 eV too small, and two more junctions were left out since laboratories disagree. Its mean error was 0.58 eV in a value, more than the measured values' mean size of 0.34 eV, and 0.43 eV in a change between two junctions, which beats predicting no change (0.73 eV) only through one of the five. Two barriers calculated as 1.1 eV were measured as 0.16 and 0.30 eV, and one calculated as −0.54 eV as 0.15 eV. HSE06, which hadn't been chosen beforehand, did better on the same five, with 0.37 eV in a value and 0.16 eV in a change. The barrier for electrons did worse than predicting no change, with a mean error of 1.2 eV on six junctions, whose values were derived from valence offsets and gaps, or from tunnelling fits that their authors call underestimates (Kim et al., 2017 and 2019; Cho et al., 2021). Alloys and the gaps are unchecked.", "properties": {"barrier for holes": {"bar": "missed, with too few cases, an error in a change of 0.43 eV, against a bar of 0.35 and 0.73 for predicting no change, and an error in a value of 0.58 eV, against a bar of 0.17", "least_change_taken_as_resolved": "0.75 eV"}}, "failed": {"barrier for electrons": "an error in a change of 0.83 eV, against a bar of 0.13 and 0.27 for predicting no change"}}, "warnings": "An alloy is one small ordered cell, the interfaces are undoped, and the atoms don't vibrate. Whether a layer could be grown, or would relax its strain, separate or take another structure, is untested. Each bulk layer keeps a centre of inversion, so a ferroelectric is calculated unpolarised. The superlattice's free planes can polarise. In five junctions with a titanate, barring their moves in the plane changed the r²SCAN line-up by up to 0.05 eV. Relaxed in the DFT code's r²SCAN, eleven alloys' lattice constants lay from 0.1% below to 0.8% above the interpolated ones, so an alloy's strains can be out by that much. Two B cations in equal amounts are in rock-salt order, whose gap may be far from a random alloy's. The layers share an AO plane at one interface and a BO₂ plane at the other, and the barriers are the mean of the two. Those planes leave no charge even where the cations' valences differ, so any electron gas is left out.", "definitions": "The barrier for electrons is the second layer's conduction edge less the first's, and that for holes is the first's valence edge less the second's. Of the four methods, the last is the result, and the only one that the check against measurements speaks of. The substrate only sets the lattice in the plane. Strain is positive under tension, against a lattice that in an alloy is interpolated linearly between calculated ones.", "barriers_from_the_first_layer_into_the_second_eV": {"r²SCAN": {"electrons": 0.107, "holes": 0.09}, "HSE06": {"electrons": 0.131, "holes": 0.038}, "dielectric-dependent hybrid": {"electrons": 0.126, "holes": 0.097}, "that hybrid with spin–orbit coupling": {"electrons": 0.365, "holes": 0.073}}, "calculated_alignment": "between straddling and staggered, as one barrier is under 0.1 eV", "layers": [{"material": "BiGaO₃", "is_an_ordered_model_of_an_alloy": false, "strains_along_the_cell_vectors_in_the_plane_percent": [2.5, 2.5], "principal_strains_in_the_plane_percent": [2.5, 2.5], "strain_along_the_growth_percent": -2.58, "mean_bonds_A": {"Ga–O": 2.018}, "mean_B_O_B_angles_degrees": {"in the plane": 152.4, "across the plane": 149.2}, "electronic_permittivity_r2scan": 6.29, "share_of_exact_exchange": 0.159, "orbitals_of_the_edges_r2scan": {"valence": {"O 2s": 0.008, "O 2p": 0.829, "Ga 4p": 0.008, "Bi 6s": 0.147}, "conduction": {"O 2s": 0.116, "O 2p": 0.195, "Bi 6p": 0.685}}, "gap_eV": {"r²SCAN": 2.922, "HSE06": 3.523, "dielectric-dependent hybrid": 3.591, "that hybrid with spin–orbit coupling": 2.982}, "structure_before_relaxing_A": {"symbols": ["O", "O", "O", "O", "O", "O", "O", "O", "O", "O", "O", "O", "Ga", "Ga", "Ga", "Ga", "Bi", "Bi", "Bi", "Bi"], "cell": [[5.622, 0.0, 0.0], [0.0, 5.622, 0.0], [0.0, 0.0, 7.643025]], "positions": [[1.26495, 1.54605, -0.191075], [4.07595, 1.26495, 0.191075], [1.54605, 4.35705, -0.191075], [4.35705, 4.07595, 0.191075], [0.281101, 0.0, 1.910756], [2.529899, 2.811, 1.910756], [1.26495, 1.54605, 4.012587], [4.07595, 1.26495, 3.630438], [1.54605, 4.35705, 4.012587], [4.35705, 4.07595, 3.630438], [-0.281101, 0.0, 5.732269], [3.092101, 2.811, 5.732269], [0.0, 0.0, 0.0], [2.811, 2.811, 0.0], [0.0, 0.0, 3.821512], [2.811, 2.811, 3.821512], [2.811, 0.0, 1.910756], [0.0, 2.811, 1.910756], [2.811, 0.0, 5.732269], [0.0, 2.811, 5.732269]]}, "structure_after_relaxing_A": {"symbols": ["O", "O", "O", "O", "O", "O", "O", "O", "O", "O", "O", "O", "Ga", "Ga", "Ga", "Ga", "Bi", "Bi", "Bi", "Bi"], "cell": [[5.622, 0.0, 0.0], [0.0, 5.622, 0.0], [0.0, 0.0, 7.557062]], "positions": [[1.152482, 1.644078, 7.213857], [3.963482, 1.166922, 0.343205], [1.658518, 4.455078, 7.213857], [4.469518, 3.977922, 0.343205], [0.50016, 0.143486, 1.889266], [2.31084, 2.954486, 1.889266], [1.152482, 1.644078, 4.121736], [3.963482, 1.166922, 3.435326], [1.658518, 4.455078, 4.121736], [4.469518, 3.977922, 3.435326], [5.12184, -0.143486, 5.667797], [3.31116, 2.667514, 5.667797], [-0.0, 0.0, -0.0], [2.811, 2.811, -0.0], [0.0, 0.0, 3.778531], [2.811, 2.811, 3.778531], [2.852967, -0.249966, 1.889266], [-0.041967, 2.561034, 1.889266], [2.769033, 0.249966, 5.667797], [0.041967, 3.060966, 5.667797]]}}, {"material": "PbHf₀.₅Ge₀.₅O₃", "is_an_ordered_model_of_an_alloy": true, "strains_along_the_cell_vectors_in_the_plane_percent": [0.0, 0.0], "principal_strains_in_the_plane_percent": [0.0, 0.0], "strain_along_the_growth_percent": -0.24, "mean_bonds_A": {"Hf–O": 2.075, "Ge–O": 1.905}, "mean_B_O_B_angles_degrees": {"in the plane": 173.9, "across the plane": 171.8}, "electronic_permittivity_r2scan": 5.84, "share_of_exact_exchange": 0.171, "orbitals_of_the_edges_r2scan": {"valence": {"O 2p": 0.751, "Pb 6s": 0.244}, "conduction": {"O 2s": 0.158, "O 2p": 0.039, "Hf 5d": 0.018, "Pb 6p": 0.777}}, "gap_eV": {"r²SCAN": 3.119, "HSE06": 3.692, "dielectric-dependent hybrid": 3.813, "that hybrid with spin–orbit coupling": 3.421}, "structure_before_relaxing_A": {"symbols": ["O", "O", "O", "O", "O", "O", "O", "O", "O", "O", "O", "O", "Hf", "Ge", "Ge", "Hf", "Pb", "Pb", "Pb", "Pb"], "cell": [[5.622, 0.0, 0.0], [0.0, 5.622, 0.0], [0.0, 0.0, 7.951]], "positions": [[1.26495, 1.54605, -0.198768], [4.07595, 1.26495, 0.198768], [1.54605, 4.35705, -0.198768], [4.35705, 4.07595, 0.198768], [0.28111, 0.0, 1.98775], [2.52989, 2.811, 1.98775], [1.26495, 1.54605, 4.174268], [4.07595, 1.26495, 3.776732], [1.54605, 4.35705, 4.174268], [4.35705, 4.07595, 3.776732], [-0.28111, 0.0, 5.96325], [3.09211, 2.811, 5.96325], [0.0, 0.0, 0.0], [2.811, 2.811, 0.0], [0.0, 0.0, 3.9755], [2.811, 2.811, 3.9755], [2.811, 0.0, 1.98775], [0.0, 2.811, 1.98775], [2.811, 0.0, 5.96325], [0.0, 2.811, 5.96325]]}, "structure_after_relaxing_A": {"symbols": ["O", "O", "O", "O", "O", "O", "O", "O", "O", "O", "O", "O", "Hf", "Ge", "Ge", "Hf", "Pb", "Pb", "Pb", "Pb"], "cell": [[5.622, 0.0, 0.0], [0.0, 5.622, 0.0], [-0.008929, 0.0, 7.932253]], "positions": [[1.456546, 1.465529, 7.826549], [4.153424, 1.462436, 0.10561], [1.459648, 4.159564, 7.826642], [4.156525, 4.156471, 0.105704], [0.139585, 6.8e-05, 2.068798], [2.666951, 2.811068, 1.897328], [1.337959, 1.348564, 4.071737], [4.272011, 1.345471, 3.860423], [1.341061, 4.276529, 4.07183], [4.275112, 4.273436, 3.860516], [5.473487, -6.8e-05, 5.863455], [2.946121, 2.810932, 6.034924], [0.0, -0.0, 0.0], [2.811, 2.811, -0.0], [-0.004464, -0.0, 3.966126], [2.806536, 2.811, 3.966126], [2.818924, -0.000335, 1.980226], [-0.012389, 2.810665, 1.9859], [2.794147, 0.000335, 5.952027], [0.00346, 2.811335, 5.946352]]}}], "superlattice": {"thicknesses_A": {"BiGaO₃": 20.8, "PbHf₀.₅Ge₀.₅O₃": 25.8}, "atoms_held": [1, 3, 6, 8, 11, 14, 17, 20, 23, 26, 29, 31, 34, 36, 39, 42, 45, 48, 51, 53, 56, 59, 63, 66, 70, 73, 76, 79, 82, 85, 89, 92, 95, 98, 102, 105, 108, 111, 115, 118], "structure_before_relaxing_A": {"symbols": ["O", "O", "O", "O", "O", "O", "O", "O", "O", "O", "O", "O", "O", "O", "O", "O", "O", "O", "O", "O", "O", "O", "O", "O", "O", "O", "O", "O", "O", "O", "O", "O", "O", "Ga", "Ga", "Ga", "Ga", "Ga", "Ga", "Ga", "Ga", "Ga", "Ga", "Ga", "Bi", "Bi", "Bi", "Bi", "Bi", "Bi", "Bi", "Bi", "Bi", "Bi", "Bi", "O", "O", "O", "O", "O", "O", "O", "O", "O", "O", "O", "O", "O", "O", "O", "O", "O", "O", "O", "O", "O", "O", "O", "O", "O", "O", "O", "O", "O", "O", "O", "O", "O", "O", "O", "O", "O", "O", "O", "Hf", "Hf", "Hf", "Ge", "Ge", "Ge", "Ge", "Ge", "Ge", "Ge", "Hf", "Hf", "Hf", "Pb", "Pb", "Pb", "Pb", "Pb", "Pb", "Pb", "Pb", "Pb", "Pb", "Pb", "Pb", "Pb"], "cell": [[5.622, 0.0, 0.0], [0.0, 5.622, 0.0], [-0.029019, 0.0, 46.561743]], "positions": [[1.123463, 1.644078, 46.218538], [1.152482, 1.644078, 7.213857], [1.152482, 1.644078, 14.770919], [3.963482, 1.166922, 7.900267], [3.963482, 1.166922, 15.457329], [1.629499, 4.455078, 46.218538], [1.658518, 4.455078, 7.213857], [1.658518, 4.455078, 14.770919], [4.469518, 3.977922, 7.900267], [4.469518, 3.977922, 15.457329], [0.50016, 0.143486, 1.889266], [0.50016, 0.143486, 9.446328], [0.50016, 0.143486, 17.00339], [2.31084, 2.954486, 1.889266], [2.31084, 2.954486, 9.446328], [2.31084, 2.954486, 17.00339], [1.152482, 1.644078, 4.121736], [1.152482, 1.644078, 11.678798], [1.152482, 1.644078, 19.23586], [3.963482, 1.166922, 3.435326], [3.963482, 1.166922, 10.992388], [3.963482, 1.166922, 18.54945], [1.658518, 4.455078, 4.121736], [1.658518, 4.455078, 11.678798], [1.658518, 4.455078, 19.23586], [4.469518, 3.977922, 3.435326], [4.469518, 3.977922, 10.992388], [4.469518, 3.977922, 18.54945], [5.12184, 5.478514, 5.667797], [5.12184, 5.478514, 13.224859], [3.31116, 2.667514, 5.667797], [3.31116, 2.667514, 13.224859], [3.31116, 2.667514, 20.781921], [-0.0, -0.0, -0.0], [-0.0, -0.0, 7.557062], [-0.0, -0.0, 15.114124], [2.811, 2.811, 7.557062], [2.811, 2.811, 15.114124], [-0.0, -0.0, 3.778531], [-0.0, -0.0, 11.335593], [-0.0, -0.0, 18.892655], [2.811, 2.811, 3.778531], [2.811, 2.811, 11.335593], [2.811, 2.811, 18.892655], [2.852967, 5.372034, 1.889266], [2.852967, 5.372034, 9.446328], [2.852967, 5.372034, 17.00339], [5.580033, 2.561034, 1.889266], [5.580033, 2.561034, 9.446328], [5.580033, 2.561034, 17.00339], [2.769033, 0.249966, 5.667797], [2.769033, 0.249966, 13.224859], [0.041967, 3.060966, 5.667797], [0.041967, 3.060966, 13.224859], [0.041967, 3.060966, 20.781921], [1.463242, 1.465529, 22.65928], [1.454313, 1.465529, 30.591533], [1.445384, 1.465529, 38.523786], [4.151192, 1.462436, 22.870594], [4.142263, 1.462436, 30.802847], [4.133334, 1.462436, 38.7351], [4.153424, 1.462436, 0.10561], [1.466344, 4.159564, 22.659373], [1.457416, 4.159564, 30.591626], [1.448486, 4.159564, 38.523879], [4.154293, 4.156471, 22.870688], [4.145364, 4.156471, 30.802941], [4.136435, 4.156471, 38.735194], [4.156525, 4.156471, 0.105704], [0.137352, 6.8e-05, 24.833782], [0.128423, 6.8e-05, 32.766035], [0.119494, 6.8e-05, 40.698288], [2.664718, 2.811068, 24.662312], [2.65579, 2.811068, 32.594565], [2.64686, 2.811068, 40.526818], [1.335726, 1.348564, 26.836721], [1.326797, 1.348564, 34.768974], [1.317868, 1.348564, 42.701227], [4.269779, 1.345471, 26.625407], [4.26085, 1.345471, 34.55766], [4.251921, 1.345471, 42.489913], [1.338829, 4.276529, 26.836814], [1.3299, 4.276529, 34.769067], [1.32097, 4.276529, 42.70132], [4.27288, 4.273436, 26.6255], [4.263951, 4.273436, 34.557753], [4.255022, 4.273436, 42.490006], [5.480184, 5.621932, 20.696186], [5.471255, 5.621932, 28.628439], [5.462326, 5.621932, 36.560692], [5.453396, 5.621932, 44.492945], [2.943889, 2.810932, 28.799908], [2.93496, 2.810932, 36.732161], [2.92603, 2.810932, 44.664414], [-0.002233, -0.0, 22.764984], [-0.011162, -0.0, 30.697237], [-0.020091, -0.0, 38.62949], [2.808767, 2.811, 22.764984], [2.799838, 2.811, 30.697237], [2.79091, 2.811, 38.62949], [2.811, 2.811, 0.0], [-0.006697, -0.0, 26.73111], [-0.015626, -0.0, 34.663363], [-0.024555, -0.0, 42.595616], [2.804303, 2.811, 26.73111], [2.795374, 2.811, 34.663363], [2.786445, 2.811, 42.595616], [2.816692, 5.621665, 24.74521], [2.807762, 5.621665, 32.677463], [2.798834, 5.621665, 40.609716], [-0.014622, 2.810665, 24.750884], [5.59845, 2.810665, 32.683137], [5.589521, 2.810665, 40.61539], [2.800844, 0.000335, 20.784758], [2.791915, 0.000335, 28.717011], [2.782985, 0.000335, 36.649264], [2.774056, 0.000335, 44.581517], [0.001227, 2.811335, 28.711336], [-0.007702, 2.811335, 36.643589], [-0.016631, 2.811335, 44.575842]]}, "structure_after_relaxing_A": {"symbols": ["O", "O", "O", "O", "O", "O", "O", "O", "O", "O", "O", "O", "O", "O", "O", "O", "O", "O", "O", "O", "O", "O", "O", "O", "O", "O", "O", "O", "O", "O", "O", "O", "O", "Ga", "Ga", "Ga", "Ga", "Ga", "Ga", "Ga", "Ga", "Ga", "Ga", "Ga", "Bi", "Bi", "Bi", "Bi", "Bi", "Bi", "Bi", "Bi", "Bi", "Bi", "Bi", "O", "O", "O", "O", "O", "O", "O", "O", "O", "O", "O", "O", "O", "O", "O", "O", "O", "O", "O", "O", "O", "O", "O", "O", "O", "O", "O", "O", "O", "O", "O", "O", "O", "O", "O", "O", "O", "O", "O", "Hf", "Hf", "Hf", "Ge", "Ge", "Ge", "Ge", "Ge", "Ge", "Ge", "Hf", "Hf", "Hf", "Pb", "Pb", "Pb", "Pb", "Pb", "Pb", "Pb", "Pb", "Pb", "Pb", "Pb", "Pb", "Pb"], "cell": [[5.622, 0.0, 0.0], [0.0, 5.622, 0.0], [-0.029019, 0.0, 46.561743]], "positions": [[1.203621, 1.624584, 46.443709], [1.152482, 1.644078, 7.213857], [1.148419, 1.651476, 14.742751], [3.963482, 1.166922, 7.900267], [3.908817, 1.133071, 15.402791], [1.598064, 4.343262, 46.350406], [1.658518, 4.455078, 7.213857], [1.678021, 4.501571, 14.844834], [4.469518, 3.977922, 7.900267], [4.392969, 4.031076, 15.481649], [0.252762, 0.206386, 1.848772], [0.50016, 0.143486, 9.446328], [0.464694, 0.16543, 16.97195], [2.423176, 3.057152, 1.843693], [2.31084, 2.954486, 9.446328], [2.358541, 2.95625, 16.99962], [1.210335, 1.591283, 4.084409], [1.152482, 1.644078, 11.678798], [1.109716, 1.681744, 19.104585], [4.089486, 1.373143, 3.413867], [3.963482, 1.166922, 10.992388], [4.057392, 1.237899, 18.547091], [1.481045, 4.340841, 4.158856], [1.658518, 4.455078, 11.678798], [1.54567, 4.343614, 19.181809], [4.222767, 4.226811, 3.431522], [4.469518, 3.977922, 10.992388], [4.505429, 3.9299, 18.720248], [5.115447, 5.534152, 5.685466], [5.12184, 5.478514, 13.224859], [3.251296, 2.630587, 5.675458], [3.31116, 2.667514, 13.224859], [3.217998, 2.854121, 20.863378], [0.135687, -0.153189, -0.084207], [0.0, 0.0, 7.557062], [-0.041577, 0.010577, 15.104017], [2.811, 2.811, 7.557062], [2.820836, 2.778454, 15.117073], [0.001444, -0.015184, 3.793648], [0.0, 0.0, 11.335593], [0.021168, 0.014592, 18.877141], [2.808334, 2.832087, 3.771842], [2.811, 2.811, 11.335593], [2.77874, 2.741591, 18.926058], [3.027191, 5.299542, 1.836122], [2.852967, 5.372034, 9.446328], [2.804237, 5.294973, 16.883379], [5.515943, 2.386979, 1.827197], [5.580033, 2.561034, 9.446328], [5.604243, 2.510204, 17.120431], [2.822115, 0.258073, 5.660699], [2.769033, 0.249966, 13.224859], [0.13551, 3.008578, 5.640979], [0.041967, 3.060966, 13.224859], [-0.049048, 3.144868, 20.642412], [1.486944, 1.519795, 22.609988], [1.454313, 1.465529, 30.591533], [1.470419, 1.451621, 38.546261], [4.165369, 1.472354, 22.965337], [4.142263, 1.462436, 30.802847], [4.170921, 1.507055, 38.746777], [4.038947, 1.554212, 0.264651], [1.524648, 4.204871, 22.579134], [1.457416, 4.159564, 30.591626], [1.430007, 4.145738, 38.526908], [4.223398, 4.158314, 22.968515], [4.145364, 4.156471, 30.802941], [4.104055, 4.197362, 38.729084], [4.242292, 4.296852, 0.234425], [0.192443, -0.031213, 24.861871], [0.128423, 6.8e-05, 32.766035], [0.106345, 0.026181, 40.712384], [2.636106, 2.854546, 24.668863], [2.65579, 2.811068, 32.594565], [2.669933, 2.86253, 40.543172], [1.358711, 1.341567, 26.871592], [1.326797, 1.348564, 34.768974], [1.28296, 1.392039, 42.708143], [4.289164, 1.357112, 26.612614], [4.26085, 1.345471, 34.55766], [4.261348, 1.38234, 42.494901], [1.340851, 4.27132, 26.884379], [1.3299, 4.276529, 34.769067], [1.342404, 4.32746, 42.722572], [4.27478, 4.290233, 26.618435], [4.263951, 4.273436, 34.557753], [4.227793, 4.319518, 42.533033], [5.361699, 5.463595, 20.783257], [5.46185, 5.634647, 28.636034], [5.462326, 5.621932, 36.560692], [5.402281, 5.764348, 44.574562], [2.955743, 2.817564, 28.802997], [2.93496, 2.810932, 36.732161], [2.948457, 2.849291, 44.693203], [0.03676, 0.099454, 22.822357], [-0.011162, 0.0, 30.697237], [-0.018379, -0.004047, 38.636396], [2.84753, 2.839872, 22.769372], [2.799838, 2.811, 30.697237], [2.789844, 2.814004, 38.632111], [2.683784, 2.78442, -0.021451], [0.013337, 0.012146, 26.752036], [-0.015626, 0.0, 34.663363], [-0.021282, -0.010072, 42.621329], [2.8059, 2.8081, 26.734653], [2.795374, 2.811, 34.663363], [2.761459, 2.802714, 42.604858], [2.879849, 5.623431, 24.768901], [2.807762, 5.621665, 32.677463], [2.794676, 5.547149, 40.62446], [-0.015645, 2.915721, 24.753196], [5.59845, 2.810665, 32.683137], [5.552214, 2.734576, 40.629996], [2.794068, 0.018809, 20.804099], [2.795156, -0.012681, 28.72278], [2.782985, 0.000335, 36.649264], [2.871256, -0.126112, 44.59406], [0.008285, 2.804111, 28.715535], [-0.007702, 2.811335, 36.643589], [-0.067078, 2.581783, 44.597272]]}}, "run_times": ["r²SCAN relaxation of a strained layer in the DFT code, 4 runs (20 atoms): 42 to 82 s each on 16 vCPUs (AMD EPYC, Intel Xeon).", "r²SCAN bands and permittivity of a strained layer in the DFT code, 2 runs (20 atoms): 80 to 94 s each on 16 vCPUs (AMD EPYC, Intel Xeon).", "r²SCAN, HSE06, dielectric-dependent hybrid and spin–orbit levels of a strained layer in the DFT code, 2 runs (20 atoms): 138 to 146 s each on 16 vCPUs (AMD EPYC, Intel Xeon).", "r²SCAN relaxation of the superlattice (120 atoms): 461 s on 16 vCPUs (Intel Xeon)."]}